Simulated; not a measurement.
{"material": "amorphous SiO₂/largely crystalline HfO₂ with an oxide layer of 75% Ga and 25% Sn", "family": "dipole layers between amorphous silica and largely crystalline hafnia", "design": {"dopant": "Ga", "codopant": "Sn", "share": 25}, "added_cations_1e14_per_cm2": {"Ga": 5.44, "Sn": 1.81}, "method": "Learned potentials made this structure. NEP89 quenched the two films, and PET-MAD relaxed them, and then, with every mass set to 25 u, melted the middle of the stack at 5000 K, held it at 3200 K for 4.5 ps, cooled it to 1400 K in 9 ps and then to 100 K, and relaxed it. r²SCAN at 500 eV (PAW, Γ point, dipole correction) then relaxed it for up to 12 steps, towards 0.12 eV/Å. Atoms tagged 0 stayed where the potentials put them, and those tagged 2 moved as one body. The undoped stacks' and crystalline oxides' values were calculated beforehand in the DFT code, with the same PAW files. A threshold shift is the vacuum step of a blank, which is the same stack with a layer of HfO₂, less this stack's.", "check_against_measurements": "This method missed its check: for six elements, differences between mean shifts were 0.32 V off, where 0.25 was allowed and predicting no change gives 0.44. That supports a large change's direction, and not its size. The other quantities are unchecked. No measured shift was compared for Ga. No measured shift was compared for Sn.", "limits": "There is no silicon channel, gate metal or fixed charge, and the layer was put at the interface by hand. The potentials have no explicit long-range electrostatics. PET-MAD's energies favour large dipoles more than r²SCAN's do, so it probably exaggerates differences between layers. The slab's free faces can set its gap. The melt's height is fixed by an assumed volume for each oxide, which the added thickness mostly repeats.", "note": "This is one small glass. Its step scatters from glass to glass by 0.6 to 1.2 V, depending on the layer, so only the mean of many is a prediction. A state's shares are as the DFT code divides it among the atoms, and another division would give other shares.", "zero_of_the_shifts": "The blank only adds HfO₂ to HfO₂, which should shift nothing, yet its vacuum step lies 0.26 ± 0.05 V from that of the stack with no layer, for an unknown cause. So the zero of these shifts is unsure by about that much, and those from the blank were mostly more negative than the measured ones.", "threshold_shift_of_all_cells_V": {"mean": 0.078, "standard_error": 0.067, "cells": 119, "mean_from_the_stack_with_no_layer": 0.344}, "r2SCAN": {"vacuum_step_hafnia_less_silica_eV": -1.402, "slab_gap_eV": 3.362, "highest_filled_state_shares": {"Si": 0.0, "O": 0.96, "Hf": 0.04, "Ga": 0.0, "Sn": 0.0}, "lowest_empty_state_shares": {"Si": 0.02, "O": 0.57, "Hf": 0.13, "Ga": 0.14, "Sn": 0.15}, "threshold_shift_V": -0.198, "largest_force_left_eV_per_angstrom": 0.079, "dopants": {"Ga": {"effective_coordination_number": 4.0, "oxygen_bond_angstrom": 1.874, "share_of_its_oxygens_on_Si": 0.32, "share_of_its_oxygens_on_Hf": 0.77}, "Sn": {"effective_coordination_number": 4.7, "oxygen_bond_angstrom": 2.014, "share_of_its_oxygens_on_Si": 0.4, "share_of_its_oxygens_on_Hf": 0.6}}, "Si_O_Si_bridges": 41, "oxygens_on_one_Si": 14, "O_O_bonds": 0}, "structure_from_the_learned_potentials": {"cell_angstrom": [10.5, 10.5, 29.0], "elements": "Si Si Si Si O Si O O O O O O O O Si O Si O O O O Si Si O Si O Si Si O Si O Si O O Si O O Si Si O Si O O O Si O Si O O O O O O O O Si O O O Si O O O O O O Si O O O Si O O O O Hf Hf Hf O O Hf O Hf O Hf O O Hf O O Hf Hf O O Hf Hf O O Hf Hf O O O O Hf O O Hf O Hf O O Hf O O O O O O O Hf O O O O Hf Hf O O O O O Hf Hf O O O O O O O O Hf Hf O O Ga O O O Ga O Ga O Ga O Sn O Ga Sn O O O Ga O", "tags": "101101010100101010011001100100000010100100011100110111110010110101011110122222222111122111122121111111221112212121212212111211212211122212122222111111111111111111111", "positions_angstrom": [[5.232, 10.047, 11.852], [0.029, 0.477, 6.384], [2.755, 2.595, 12.936], [2.065, 2.208, 10.165], [0.359, 4.674, 5.744], [5.545, 2.568, 12.187], [9.82, 3.483, 7.766], [4.253, 3.245, 12.88], [0.684, 6.24, 7.954], [6.587, 9.174, 11.73], [0.181, 1.954, 5.732], [3.672, 9.9, 8.036], [8.558, 9.892, 10.056], [10.15, 7.222, 5.755], [4.503, 3.842, 9.684], [7.643, 7.976, 5.833], [10.373, 5.994, 9.339], [6.54, 6.491, 7.631], [8.519, 3.264, 5.464], [4.619, 10.255, 10.371], [1.237, 8.514, 12.302], [5.299, 6.483, 8.643], [2.772, 0.63, 7.434], [1.703, 3.831, 12.784], [8.198, 9.366, 11.58], [7.267, 3.893, 7.686], [9.726, 9.904, 8.904], [9.985, 3.467, 10.908], [4.418, 3.445, 8.135], [9.18, 8.419, 6.26], [9.658, 9.838, 5.584], [4.358, 3.107, 6.564], [4.987, 6.878, 5.552], [2.139, 1.494, 8.662], [1.782, 5.232, 13.587], [1.559, 10.446, 6.592], [4.127, 9.384, 12.802], [0.732, 6.16, 6.324], [6.57, 6.749, 6.043], [5.172, 7.978, 9.252], [3.713, 6.039, 6.215], [9.44, 8.628, 7.879], [3.912, 6.239, 7.819], [5.456, 2.889, 10.595], [4.031, 9.114, 9.402], [0.262, 7.277, 10.23], [8.556, 4.02, 8.641], [9.779, 0.637, 7.828], [2.576, 1.998, 14.429], [0.02, 3.658, 17.139], [2.232, 6.563, 5.822], [0.482, 2.283, 10.459], [5.216, 5.32, 9.778], [8.656, 10.484, 12.687], [8.585, 3.251, 10.053], [2.517, 10.442, 16.756], [7.074, 5.351, 5.393], [8.817, 5.601, 8.964], [6.842, 3.073, 12.963], [9.993, 3.36, 6.155], [0.266, 4.785, 10.339], [2.597, 1.593, 11.628], [3.708, 4.437, 5.867], [0.598, 9.765, 9.789], [3.584, 1.677, 6.476], [9.579, 3.572, 12.445], [7.146, 3.866, 6.061], [2.941, 3.603, 10.108], [2.752, 8.393, 10.114], [5.561, 0.982, 12.48], [1.226, 8.505, 10.619], [5.812, 2.971, 5.831], [10.068, 1.066, 18.164], [0.724, 6.715, 23.554], [7.727, 6.715, 23.547], [4.227, 0.096, 22.077], [5.976, 2.761, 23.177], [7.726, 0.098, 22.078], [5.976, 4.231, 21.785], [9.479, 6.76, 21.592], [9.476, 2.76, 23.184], [4.004, 8.058, 19.823], [6.077, 1.18, 19.35], [4.204, 0.628, 19.963], [9.173, 2.288, 16.94], [5.978, 6.759, 21.592], [9.477, 4.232, 21.793], [1.099, 4.945, 18.084], [6.774, 9.99, 15.351], [4.286, 5.367, 19.913], [8.26, 3.973, 13.834], [7.727, 5.346, 22.074], [7.722, 3.908, 23.605], [9.805, 8.472, 14.762], [0.727, 5.348, 22.08], [3.634, 6.349, 16.254], [1.99, 3.175, 19.273], [7.717, 0.078, 19.906], [0.402, 8.135, 16.611], [2.335, 1.116, 19.356], [2.585, 1.56, 17.186], [5.155, 2.936, 18.761], [2.473, 1.512, 21.595], [2.475, 9.484, 21.793], [9.544, 9.998, 19.112], [1.092, 9.954, 16.189], [3.758, 10.087, 15.771], [0.724, 0.098, 22.08], [5.978, 1.508, 21.594], [5.505, 6.922, 19.39], [2.473, 6.762, 21.596], [5.022, 2.371, 16.0], [4.226, 5.347, 22.076], [4.672, 7.225, 14.665], [4.228, 6.713, 23.55], [7.427, 7.118, 16.118], [9.475, 9.483, 21.788], [4.227, 3.906, 23.603], [2.596, 9.831, 18.272], [5.977, 9.48, 21.788], [6.27, 3.714, 17.11], [6.926, 5.205, 18.42], [5.329, 5.106, 15.95], [0.726, 1.466, 23.555], [7.384, 7.744, 18.846], [6.843, 8.767, 17.148], [2.476, 2.76, 23.18], [2.506, 4.869, 15.058], [7.725, 9.157, 23.605], [0.723, 9.158, 23.606], [0.799, 0.068, 20.068], [0.338, 8.442, 18.712], [2.072, 7.683, 19.61], [2.475, 8.011, 23.181], [4.227, 9.155, 23.604], [0.726, 3.908, 23.607], [2.136, 7.617, 15.315], [7.726, 1.466, 23.554], [1.026, 5.804, 19.858], [4.226, 1.464, 23.549], [2.476, 4.233, 21.791], [9.476, 1.511, 21.598], [5.977, 8.009, 23.177], [9.475, 8.009, 23.178], [9.177, 1.441, 15.167], [2.112, 6.839, 17.699], [10.223, 7.562, 13.126], [5.066, 7.403, 17.455], [5.806, 10.452, 17.745], [0.297, 5.928, 13.74], [3.657, 3.886, 19.1], [7.483, 5.72, 13.68], [8.201, 6.312, 17.685], [7.911, 3.774, 15.898], [6.288, 6.319, 14.855], [7.423, 2.196, 17.99], [8.683, 10.153, 14.619], [8.876, 7.97, 12.012], [5.288, 0.547, 15.971], [3.07, 7.998, 13.555], [8.857, 9.288, 17.187], [2.76, 6.235, 12.763], [3.121, 4.446, 17.343], [3.138, 2.962, 15.894], [9.985, 6.286, 17.329]]}, "structure_after_r2SCAN": {"cell_angstrom": [10.5, 10.5, 29.0], "elements": "Si Si Si Si O Si O O O O O O O O Si O Si O O O O Si Si O Si O Si Si O Si O Si O O Si O O Si Si O Si O O O Si O Si O O O O O O O O Si O O O Si O O O O O O Si O O O Si O O O O Hf Hf Hf O O Hf O Hf O Hf O O Hf O O Hf Hf O O Hf Hf O O Hf Hf O O O O Hf O O Hf O Hf O O Hf O O O O O O O Hf O O O O Hf Hf O O O O O Hf Hf O O O O O O O O Hf Hf O O Ga O O O Ga O Ga O Ga O Sn O Ga Sn O O O Ga O", "tags": "101101010100101010011001100100000010100100011100110111110010110101011110122222222111122111122121111111221112212121212212111211212211122212122222111111111111111111111", "positions_angstrom": [[5.314, 10.169, 11.79], [0.029, 0.477, 6.384], [2.768, 2.638, 12.822], [2.078, 2.22, 10.13], [0.359, 4.674, 5.744], [5.594, 2.668, 12.132], [9.82, 3.483, 7.766], [4.259, 3.3, 12.778], [0.684, 6.24, 7.954], [6.636, 9.249, 11.746], [0.181, 1.954, 5.732], [3.672, 9.9, 8.036], [8.575, 9.987, 10.048], [10.15, 7.222, 5.755], [4.508, 3.862, 9.668], [7.643, 7.976, 5.833], [10.38, 5.987, 9.329], [6.54, 6.491, 7.631], [8.519, 3.264, 5.464], [4.758, 10.332, 10.28], [1.256, 8.602, 12.206], [5.299, 6.483, 8.643], [2.772, 0.63, 7.434], [1.733, 3.875, 12.615], [8.245, 9.442, 11.57], [7.267, 3.893, 7.686], [9.726, 9.904, 8.904], [10.008, 3.438, 10.858], [4.418, 3.445, 8.135], [9.18, 8.419, 6.26], [9.658, 9.838, 5.584], [4.358, 3.107, 6.564], [4.987, 6.878, 5.552], [2.139, 1.494, 8.662], [1.82, 5.313, 13.338], [1.559, 10.446, 6.592], [4.113, 9.589, 12.671], [0.732, 6.16, 6.324], [6.57, 6.749, 6.043], [5.204, 7.986, 9.243], [3.713, 6.039, 6.215], [9.44, 8.628, 7.879], [3.912, 6.239, 7.819], [5.502, 2.917, 10.534], [4.107, 9.157, 9.392], [0.349, 7.252, 10.211], [8.556, 4.02, 8.641], [9.779, 0.637, 7.828], [2.576, 2.108, 14.326], [0.177, 3.941, 16.824], [2.232, 6.563, 5.822], [0.493, 2.254, 10.416], [5.207, 5.341, 9.789], [8.764, 10.506, 12.684], [8.587, 3.238, 10.042], [2.601, 10.695, 16.466], [7.074, 5.351, 5.393], [8.817, 5.601, 8.964], [6.834, 3.273, 12.921], [9.993, 3.36, 6.155], [0.279, 4.761, 10.296], [2.624, 1.583, 11.566], [3.708, 4.437, 5.867], [0.632, 9.752, 9.712], [3.584, 1.677, 6.476], [9.653, 3.536, 12.4], [7.146, 3.866, 6.061], [2.948, 3.619, 10.09], [2.836, 8.458, 10.15], [5.668, 1.09, 12.441], [1.272, 8.519, 10.54], [5.812, 2.971, 5.831], [10.183, 1.348, 17.816], [0.804, 7.103, 23.209], [7.807, 7.102, 23.202], [4.307, 0.484, 21.731], [6.056, 3.148, 22.832], [7.806, 0.486, 21.733], [6.056, 4.619, 21.439], [9.558, 7.147, 21.246], [9.555, 3.148, 22.838], [4.108, 8.399, 19.488], [6.166, 1.508, 19.027], [4.269, 0.968, 19.624], [9.265, 2.626, 16.681], [6.057, 7.146, 21.246], [9.557, 4.619, 21.447], [1.195, 5.25, 17.802], [6.756, 10.288, 15.016], [4.362, 5.737, 19.576], [8.338, 4.14, 13.684], [7.807, 5.734, 21.728], [7.802, 4.296, 23.259], [9.915, 8.598, 14.579], [0.806, 5.736, 21.734], [3.75, 6.571, 15.936], [2.069, 3.494, 18.96], [7.811, 0.428, 19.58], [0.605, 8.314, 16.256], [2.389, 1.421, 19.037], [2.673, 1.803, 16.942], [5.262, 3.298, 18.526], [2.553, 1.899, 21.249], [2.555, 9.872, 21.448], [9.59, 10.283, 18.721], [1.197, 10.184, 15.861], [3.876, 10.329, 15.543], [0.804, 0.486, 21.734], [6.058, 1.896, 21.248], [5.615, 7.27, 19.09], [2.552, 7.15, 21.25], [5.082, 2.705, 15.75], [4.306, 5.734, 21.73], [4.735, 7.374, 14.275], [4.308, 7.101, 23.204], [7.458, 7.465, 15.728], [9.555, 9.87, 21.442], [4.307, 4.294, 23.257], [2.641, 10.058, 17.987], [6.057, 9.868, 21.442], [6.344, 4.05, 16.875], [6.992, 5.606, 18.109], [5.458, 5.389, 15.632], [0.806, 1.853, 23.209], [7.445, 8.159, 18.431], [6.692, 9.071, 16.751], [2.556, 3.148, 22.834], [2.59, 5.024, 14.8], [7.805, 9.544, 23.259], [0.803, 9.546, 23.26], [0.853, 0.346, 19.724], [0.363, 8.734, 18.318], [2.164, 8.088, 19.245], [2.555, 8.398, 22.836], [4.307, 9.543, 23.258], [0.806, 4.296, 23.262], [2.244, 7.777, 14.995], [7.806, 1.853, 23.208], [1.09, 6.158, 19.542], [4.305, 1.852, 23.203], [2.556, 4.62, 21.445], [9.555, 1.899, 21.252], [6.056, 8.396, 22.832], [9.555, 8.397, 22.832], [9.145, 1.76, 14.928], [2.218, 7.123, 17.387], [10.221, 7.627, 12.998], [5.092, 7.704, 17.122], [5.852, 10.817, 17.432], [0.333, 5.984, 13.533], [3.739, 4.208, 18.844], [7.652, 5.912, 13.386], [8.255, 6.693, 17.278], [8.027, 4.15, 15.729], [6.397, 6.558, 14.47], [7.512, 2.538, 17.729], [8.802, 10.347, 14.643], [8.918, 8.011, 11.846], [5.341, 0.896, 15.628], [3.099, 8.079, 13.192], [8.78, 9.75, 16.734], [2.766, 6.298, 12.458], [3.253, 4.742, 17.074], [3.186, 3.233, 15.659], [10.05, 6.572, 16.992]]}, "run_times": ["melt and quench of 2 cells with the learned potential PET-MAD, 64 runs (165 atoms): 4,170 to 7,216 s each on 4 vCPUs (AMD EPYC).", "r²SCAN relaxation, 128 runs (165 atoms): 129 to 1,462 s each on 16 vCPUs (AMD EPYC, Intel Xeon).", "HSE06 single point, 4 runs (165 atoms): 573 to 1,313 s each on 16 vCPUs (AMD EPYC, Intel Xeon)."]}